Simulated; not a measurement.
{"formula": "CsRbAlF6", "space_group": "P3m1", "property": "plasma frequency and Fermi velocity", "method": {"name": "r²SCAN", "program": "The DFT code and BoltzTraP2 26.3.1", "known_error": "In our tests on 28 metals, its plasma frequencies missed the measured ones by 13% in the median and were mostly too high, most of all in the magnets Fe and FeSn, at 1.7 and 2.6 times the measured."}, "notes": ["BoltzTraP2 interpolated the bands from 444 irreducible k-points. The sums over the Fermi surface are at 300 K, without spin–orbit coupling. The plasma frequency is Drude's, unscreened. All electrons are taken to have one mean free path λ, which isn't calculated. Correlations that make electrons heavier are left out.", "These are the figures of the magnetic order that is given, and can change much with that order.", "The remaining notes are on the crystal's structure and ground state.", "r²SCAN can give a metal moments that are too large, or that the real one lacks, and can choose the wrong order."], "caution": "The crystal's structure or ground state is in some doubt; see the notes after the results.", "values": {"plasma_frequency_eV": 0.43, "rms_fermi_velocity_1e5_m_per_s": 0.28, "resistivity_times_mean_free_path_1e-16_ohm_m2": 80.2, "lowest_plasma_frequency_eV": 0.27, "highest_plasma_frequency_eV": 0.49, "resistivity_times_mean_free_path_along_best_axis_1e-16_ohm_m2": 63.3, "resistivity_times_mean_free_path_along_worst_axis_1e-16_ohm_m2": 172, "spin_polarisation_of_current_percent": -100}, "structure": {"cell": {"a": 5.983, "c": 4.89}, "sites": [["Cs", "1a", 0, 0, 0], ["Rb", "1b", "1/3", "2/3", 0.3974], ["Al", "1c", "2/3", "1/3", 0.6883], ["F", "3d", 0.5225, 0.4775, 0.8948], ["F", "3d", 0.8097, 0.1903, 0.4794]], "relaxed_in": "r²SCAN", "starting_structure": "a calculated one from the Alexandria database"}, "ground_state": {"method": "r²SCAN", "program": "dft", "energy_above_hull_meV_per_atom": 62, "magnetic_order": "ferromagnetic", "kind_of_order_is_decided_in_this_method": false}, "notes_on_the_results": {"notes": ["The plasma frequency is 0.49 eV in the ab plane and 0.27 along c, with a root mean square of 0.43.", "The resistivity times λ is 63.3 × 10⁻¹⁶ Ω m² in the ab plane and 172 along c, with a harmonic mean of 80.2.", "The mean plasma frequency is 0.00 eV for the majority spin and 0.43 eV for the minority spin, which add in squares. In these sums the two spins have 0.00 and 1.51 states per eV and atom. With one relaxation time, the current's spin polarisation is 100%, in favour of the minority spin.", "The remaining notes are on the crystal's structure and ground state.", "The magnetic order is undecided, since the lowest states are too close to rank with confidence.", "The crystal's carriers and moments are those of holes in its anions' p bands. A functional without exact exchange spreads such holes too far, and so can a hybrid on the same symmetric structure. A real crystal would probably trap them, on single anions or in bonds between two, and not be a magnetic metal."]}, "run_times": {"this_property": ["r²SCAN single point with band energies, 5 runs (9 atoms, 750 k-points, spin-polarised): from 28 s (bands at 162 k-points) to 56 s (bands at 320 k-points) on 16 vCPUs (Intel Xeon), summing to 3.2 min.", "BoltzTraP2, band interpolation and Boltzmann transport, 3 runs (9 atoms, 10 bands): from 5 s (69 irreducible k-points) to 6 s (444 irreducible k-points) on 4 vCPUs (Intel Xeon), summing to 16 s.", "Together these used 52 vCPU-minutes."]}}